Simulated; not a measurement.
{"formula": "Ca3(BO3)P", "space_group": "P6_3/mmc", "property": "phonon spectrum", "method": {"name": "harmonic phonons by finite displacements in r²SCAN", "program": "The DFT code for the forces and phonopy 4.13 for the interpolation, with our own scripts for the force constants and sums", "known_error": "In our tests of r²SCAN on insulators without moments, the highest optical frequency at Γ, without any longitudinal shift, was typically 1.3% from the measured one (91 crystals) and the entropy at 298 K 1.2% (62), with nine in ten within about 6 and 4%, but one soft polar mode was 30% too low."}, "notes": ["The force constants are from frozen waves at 4 distinct wavevectors, on a superlattice that is at least 10 Å across.", "The LO–TO splitting is from Born charges and ε∞ found by perturbation theory with r²SCAN.", "The optical frequencies at Γ are without the shift of the longitudinal modes.", "The sums over the modes are given whether or not the crystal survives to each temperature, and leave out anharmonicity and thermal expansion.", "An instability between the calculated wavevectors could be missed, as could a weak one to a uniform strain.", "The Debye temperature is that of a Debye spectrum with the same mean frequency, and can lie far from the usual one, which rests on the sound waves.", "The dispersion's lines are in the reciprocal axes of the conventional cell, and run from Γ up to the wave that doubles the primitive cell. A point with * is interpolated, which is least sure for the lowest branches, and can make a real mode imaginary. At ζ = 0 the longitudinal modes have their shift for that direction.", "The remaining notes are on the crystal's structure and ground state.", "The gap in r²SCAN is typically 20 to 30% too narrow, by our tests."], "structure": {"cell": {"a": 5.052, "c": 11.87}, "sites": [["Ca", "2b", 0, 0, 0.25], ["Ca", "4f", "1/3", "2/3", 0.6029], ["B", "2c", "1/3", "2/3", 0.25], ["P", "2a", 0, 0, 0], ["O", "6h", 0.4895, 0.979, 0.25]], "relaxed_in": "r²SCAN", "starting_structure": "a calculated one, made by putting other elements into a structure from the Materials Project or the Crystallography Open Database and relaxing it with the learned potential PET-OMat"}, "values": {"has_imaginary_modes": false, "highest_frequency_cm-1": 1373, "optical_frequencies_at_gamma_cm-1": [83, 83, 121, 122, 126, 126, 126, 159, 159, 173, 173, 178, 178, 198, 209, 209, 211, 211, 221, 225, 241, 241, 246, 246, 249, 249, 249, 251, 251, 284, 305, 311, 382, 605, 605, 606, 606, 724, 750, 1001, 1001, 1306, 1306, 1307, 1307], "highest_longitudinal_frequency_at_gamma_cm-1": 1353, "frequencies_at_zone_boundary_cm-1": {"A": [51, 51, 51, 51, 83, 83, 121, 121, 147, 147, 147, 147, 174, 174, 174, 174, 209, 209, 210, 210, 210, 210, 246, 246, 246, 246, 248, 248, 248, 248, 252, 252, 305, 305, 387, 387, 606, 606, 606, 606, 749, 749, 1001, 1001, 1307, 1307, 1307, 1307], "M": [84, 112, 112, 122, 131, 145, 149, 153, 155, 160, 165, 165, 178, 180, 181, 184, 212, 213, 228, 231, 234, 240, 246, 249, 249, 251, 253, 255, 270, 271, 277, 294, 331, 343, 345, 353, 594, 595, 627, 634, 722, 726, 975, 976, 1300, 1301, 1359, 1373], "L": [104, 104, 119, 119, 131, 131, 151, 151, 160, 160, 165, 165, 170, 170, 191, 191, 212, 212, 232, 232, 234, 234, 243, 243, 252, 252, 258, 258, 271, 271, 285, 285, 335, 335, 351, 351, 594, 594, 630, 630, 724, 724, 976, 976, 1300, 1300, 1366, 1366]}, "dispersion_cm-1": {"(ζ, 0, 0)": {"ζ = 0": [0, 0, 0, 83, 83, 121, 122, 126, 126, 126, 159, 173, 173, 178, 178, 184, 198, 209, 211, 211, 211, 221, 225, 241, 246, 246, 249, 249, 249, 251, 251, 284, 305, 311, 354, 382, 605, 606, 606, 608, 724, 750, 1001, 1001, 1306, 1307, 1307, 1353], "ζ = 1/4*": [66, 79, 100, 107, 129, 136, 139, 143, 154, 164, 167, 168, 169, 171, 179, 194, 206, 207, 209, 211, 216, 235, 235, 239, 242, 246, 254, 255, 258, 263, 270, 281, 318, 323, 354, 363, 600, 601, 616, 620, 724, 733, 987, 989, 1302, 1305, 1340, 1363], "ζ = 1/2": [84, 112, 112, 122, 131, 145, 149, 153, 155, 160, 165, 165, 178, 180, 181, 184, 212, 213, 228, 231, 234, 240, 246, 249, 249, 251, 253, 255, 270, 271, 277, 294, 331, 343, 345, 353, 594, 595, 627, 634, 722, 726, 975, 976, 1300, 1301, 1359, 1373]}, "(ζ, ζ, 0)": {"ζ = 0": [0, 0, 0, 83, 83, 121, 122, 126, 126, 126, 159, 173, 173, 178, 178, 184, 198, 209, 211, 211, 211, 221, 225, 241, 246, 246, 249, 249, 249, 251, 251, 284, 305, 311, 354, 382, 605, 606, 606, 608, 724, 750, 1001, 1001, 1306, 1307, 1307, 1353], "ζ = 1/3*": [90, 120, 120, 128, 128, 131, 160, 162, 162, 167, 167, 178, 178, 184, 184, 194, 219, 219, 219, 237, 237, 238, 242, 247, 249, 249, 261, 280, 280, 282, 303, 303, 313, 314, 332, 332, 607, 616, 616, 617, 723, 723, 973, 973, 1309, 1319, 1356, 1356], "ζ = 1/2": [84, 112, 112, 122, 131, 145, 149, 153, 155, 160, 165, 165, 178, 180, 181, 184, 212, 213, 228, 231, 234, 240, 246, 249, 249, 251, 253, 255, 270, 271, 277, 294, 331, 343, 345, 353, 594, 595, 627, 634, 722, 726, 975, 976, 1300, 1301, 1359, 1373]}, "(0, 0, ζ)": {"ζ = 0": [0, 0, 0, 83, 83, 121, 122, 126, 126, 126, 159, 159, 173, 173, 178, 178, 199, 209, 209, 211, 211, 221, 225, 241, 241, 246, 246, 249, 249, 251, 251, 284, 285, 311, 382, 392, 605, 605, 606, 606, 748, 750, 1001, 1001, 1306, 1306, 1307, 1307], "ζ = 1/4*": [26, 26, 43, 73, 73, 113, 121, 122, 134, 134, 156, 156, 173, 173, 176, 176, 201, 209, 209, 211, 211, 216, 234, 243, 243, 246, 246, 249, 249, 249, 249, 269, 296, 309, 384, 390, 605, 605, 606, 606, 748, 749, 1001, 1001, 1306, 1306, 1307, 1307], "ζ = 1/2": [51, 51, 51, 51, 83, 83, 121, 121, 147, 147, 147, 147, 174, 174, 174, 174, 209, 209, 210, 210, 210, 210, 246, 246, 246, 246, 248, 248, 248, 248, 252, 252, 305, 305, 387, 387, 606, 606, 606, 606, 749, 749, 1001, 1001, 1307, 1307, 1307, 1307]}}, "density_of_states": {"bin_width_cm-1": 100, "percent_of_modes": [4, 30, 33, 8, 0, 1, 7, 4, 0, 4, 0, 0, 0, 8]}, "mean_frequency_cm-1": 391, "mean_frequency_by_element_cm-1": {"Ca": 197, "B": 918, "P": 193, "O": 475}, "debye_temperature_of_the_mean_frequency_K": 750, "widest_gap_cm-1": 299, "branch_groups": [{"branches": 36, "range_cm-1": [0, 392], "kinetic_energy_percent": {"Ca": 50, "O": 30, "P": 17}}, {"branches": 4, "range_cm-1": [594, 634], "kinetic_energy_percent": {"O": 88, "B": 11}}, {"branches": 2, "range_cm-1": [722, 750], "kinetic_energy_percent": {"B": 75, "O": 24}}, {"branches": 2, "range_cm-1": [973, 1001], "kinetic_energy_percent": {"O": 100}}, {"branches": 4, "range_cm-1": [1300, 1373], "kinetic_energy_percent": {"B": 72, "O": 27}}], "zero_point_energy_meV_per_atom": 72.7, "vibrational_free_energy_meV_per_atom": {"50 K": 73, "100 K": 71, "200 K": 61, "298 K": 43, "600 K": -48, "1000 K": -222}, "vibrational_entropy_J_per_K_mol_atoms": {"50 K": 1.0, "100 K": 5.2, "200 K": 14.1, "298 K": 21.1, "600 K": 35.7, "1000 K": 47.5}, "isochoric_heat_capacity_J_per_K_mol_atoms": {"50 K": 2.9, "100 K": 9.5, "200 K": 16.0, "298 K": 18.9, "600 K": 22.4, "1000 K": 23.9}, "isochoric_specific_heat_at_298_K_J_per_g_K": 0.718, "mean_on_site_force_constant_N_per_m": {"Ca": 105, "B": 655, "P": 74, "O": 321}, "rms_displacement_along_one_axis_at_298_K_Å": {"Ca": 0.089, "B": 0.075, "P": 0.095, "O": 0.092}, "rms_displacement_along_one_axis_at_0_K_Å": {"Ca": 0.05, "B": 0.052, "P": 0.056, "O": 0.059}, "rms_displacement_by_axis_at_298_K_Å": {"Ca": {"c": 0.087, "perpendicular to c": 0.089}, "B": {"c": 0.089, "perpendicular to c": 0.067}, "P": {"c": 0.082, "perpendicular to c": 0.1}, "O": {"c": 0.108, "perpendicular to c": 0.082}}}, "ground_state": {"method": "r²SCAN", "program": "dft", "energy_above_hull_meV_per_atom": 0, "magnetic_order": "none"}, "notes_on_the_results": {"notes": ["The zone's boundary is listed only where a wave doubles the cell. The softest mode there has 59% of its kinetic energy on Ca, 24% on O and 12% on P, and moves the atoms mostly perpendicular to c."]}, "run_times": {"this_property": ["r²SCAN single point (16 atoms, 144 k-points): 17 s on 4 vCPUs (AMD EPYC).", "r²SCAN single point, 31 runs: from 8 s (16 atoms, 144 k-points) to 61 s (32 atoms, 72 k-points) on 16 vCPUs (AMD EPYC), summing to 17 min.", "r²SCAN DFPT permittivity and Born charges with their ground state (16 atoms, 81 k-points, further k-points of its own for the field's response): 17 s on 16 vCPUs (AMD EPYC).", "phonopy, phonon spectrum and thermal properties from given force constants (16 atoms): 3 s on 4 vCPUs (AMD EPYC).", "phonopy, phonon density of states from given force constants (16 atoms): 2 s on 4 vCPUs (AMD EPYC).", "phonopy, phonon dispersion from given force constants (16 atoms): 2 s on 4 vCPUs (AMD EPYC).", "Together these used 4.6 vCPU-hours."]}}